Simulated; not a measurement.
{"fragment": "CH2CNH", "formula": "C2H3N", "face": "CoSi₂(111)", "about": "Part of a network of reactions for the thermal atomic layer deposition of CoSi2 on itself. The slab was cut from the crystal at rev-vdW-DF2's lattice (a = 5.349 Å), and is 10.7 Å thick, with its lowest 50% of atoms held and Si outermost. In rev-vdW-DF2 it had the lowest surface energy of 18 endings of 9 low-index faces that aren't polar, each in its smallest cell, at chemical potentials midway between those of the film's equilibria with its two neighbouring solids. In rev-vdW-DF2's tests of this slab with Cl, CO and an adatom, a finer k-mesh than the energies' moved an energy of adsorption by up to 0.02 eV (1.6%), a wider cell (where the site was the same) by 0.01 eV (1.2%), and more held layers by 0.09 eV (7.5%), where the percentages are of those energies' mean size.", "method": "Plane-wave PAW DFT. rev-vdW-DF2 made the structures and vibrations, from starts that learned potentials proposed, and r²SCAN+rVV10, optB88-vdW and RPBE are single points on those structures. optB88-vdW is close kin to rev-vdW-DF2, so their agreement shows little, and RPBE has no dispersion, so it binds large fragments too weakly. A star marks what is adsorbed. Each fragment is alone in its cell on a clean face, where a film that grows is crowded and rough. Energies are electronic, with no zero-point energy unless they say so. The slab is Co36Si72, with its lowest 54 atoms held, in a cell of 1.12 nm² by 27.5 Å, with a dipole correction. Its k-mesh is 2×2 shifted for structures and 3×3 shifted for energies, which are extrapolated from a Gaussian smearing of 0.2 eV. Each energy had a search for lower electronic states. rev-vdW-DF2's also tested for a magnet, and the other methods have spin only where it found one. Free molecules and solids were relaxed in rev-vdW-DF2 too, in cells and meshes of their own, and each method has one cutoff for them and the slab. Atoms count as bonded within 1.22 times the sum of their covalent radii plus 0.1 Å, and hollows of different stacking aren't told apart. Wavenumbers are with the slab held still, so by the reduced mass the stretch of a bond to one of its atoms is too low, by up to about half where that atom is much the lighter.", "search": "The learned potential PET-MAD relaxed 112 starts, which were made by docking it at random sites. It then tried 64 changes to the lowest. Another learned potential relaxed 144 more starts. DFT relaxed 3 of the proposed structures.", "known_errors": ["Against 9 binding energies of H, O and small molecules on Ru, Rh and Ir, derived from measurements, the mean absolute error was 0.33 eV (29% of the mean size) in rev-vdW-DF2, 0.49 (43%) in r²SCAN+rVV10, 0.33 (29%) in optB88-vdW and 0.29 (25%) in RPBE. In rev-vdW-DF2, all of them were too strong. RPBE's error is mostly that of NH₃ and two alkanes, which it binds too weakly or not at all. In rev-vdW-DF2, 7 differences between them of over 0.2 eV (0.61 on average) were 25% off, and 100% had the right sign. So rev-vdW-DF2 missed our pass mark (0.2 eV and 25%, with differences under 50% off and 85% right in sign). Trends between faces are barely tested. No measured case had a halogen, a precursor or a large ligand, or was on Mo or a compound.", "A random 75 early fragments were searched again, about three times as hard and from another seed. In rev-vdW-DF2 that found a state over 0.1 eV lower (3% of a mean formation energy) in 6 of them, by at most 0.8 eV. The larger ones among them had had about 50 to 65 starts on PET-MAD, where later ones have 112."], "adsorption_energy_eV": {"reaction": "CH2CNH(g) → CH2CNH*", "rev-vdW-DF2": -2.21, "r²SCAN+rVV10": -2.58, "optB88-vdW": -2.11, "RPBE": -1.35, "range": "1.23 eV, 60% of their mean size (0.47 eV without RPBE)", "signs": "agree"}, "formation_energy_eV": {"reaction": "2 CH4(g) + NH3(g) → CH2CNH* + 4 H2(g)", "rev-vdW-DF2": 2.09, "r²SCAN+rVV10": 2.19, "optB88-vdW": 2.12, "RPBE": 3.07, "range": "0.98 eV, 41% of their mean size (0.10 eV without RPBE)", "signs": "agree"}, "desorption": {"about": "Whole, by detailed balance with an ideal gas, assuming that every collision sticks with no barrier, on 15 sites a nm². It may react sooner. The adsorbate's atoms vibrate harmonically on a rigid slab, with imaginary modes and those under 50 cm⁻¹ raised to that, which understates the entropy of what is loosely bound.", "°C": [200, 300, 400], "rev-vdW-DF2_zero_point_change_on_adsorbing_eV": 0.1, "free_energy_of_adsorption_at_10_Pa_eV": {"rev-vdW-DF2": [-0.76, -0.47, -0.19], "r²SCAN+rVV10": [-1.13, -0.84, -0.56], "optB88-vdW": [-0.66, -0.37, -0.09], "RPBE": [0.1, 0.39, 0.67]}, "log10_rate_constant_per_s": {"rev-vdW-DF2": [-4.0, -0.1, 2.6], "r²SCAN+rVV10": [-8.0, -3.4, -0.1], "optB88-vdW": [-3.0, 0.8, 3.4], "RPBE": [5.1, 7.4, 9.1], "range": [13.1, 10.8, 9.2], "range_without_RPBE": [5.0, 4.2, 3.5]}}, "in_rev-vdW-DF2": {"bonded": "C to 1 Si; C to 1 Co and 2 Si; N to 1 Si", "bonds_to_the_slab_Å": {"C1–Si(s)": [1.99], "C4–Co(s)": [1.91], "C4–Si(s)": [2.38, 2.42], "N5–Si(s)": [1.82]}, "own_bonds_Å": {"C1–H2": 1.1, "C1–H3": 1.1, "C1–C4": 1.46, "C4–N5": 1.33, "N5–H6": 1.03}, "bader_charge_e": -1.17, "bader_charges_e": {"C1": -0.52, "H2": 0.03, "H3": 0.06, "C4": 0.31, "N5": -1.43, "H6": 0.38}, "work_function_eV": {"clean": 5.15, "with_it": 4.43}, "d_band_centre_of_the_bonded_atoms_when_clean_eV": -1.26, "largest_move_of_a_slab_atom_Å": 0.11, "wavenumbers_cm-1": "158 187 253 403 445 486 619 641 715 942 982 1059 1241 1366 1412 2951 3026 3337", "poses_and_their_eV_above_it_on_the_structures_mesh": [["C to 1 Si; C to 1 Co and 2 Si; N to 1 Si", 0.0], ["C to 1 Si; C to 1 Co and 1 Si; N to 1 Co and 1 Si", 0.32]], "structure_Å": "C1 0.00 0.00 1.88; H2 0.62 0.27 2.75; H3 -0.55 -0.94 2.04; C4 -0.78 1.05 1.24; N5 -0.85 2.32 1.64; H6 -0.43 2.64 2.52; Si(s) 0.79 -0.30 0.08; Co(s) -1.20 0.82 -0.61; Si(s) -1.15 3.11 0.02"}, "run_times": ["a search for a fragment's poses with the learned potential PET-MAD (114 atoms): 666 s on 16 vCPUs (Intel Xeon).", "relaxations with a learned potential, and not DFT (114 atoms): 18 s on one shared H100.", "rev-vdW-DF2 relaxation of a slab, 4 runs (108 to 114 atoms): 32 to 148 s each on 16 vCPUs (AMD EPYC).", "rev-vdW-DF2 single point on a slab, with a search for lower electronic states, 3 runs (108 to 114 atoms): 19 to 418 s each on 16 vCPUs (AMD EPYC).", "r²SCAN+rVV10 single point on a slab, with a search for lower electronic states, 2 runs (108 to 114 atoms): 115 to 271 s each on 16 vCPUs (AMD EPYC).", "optB88-vdW single point on a slab, with a search for lower electronic states, 2 runs (108 to 114 atoms): 45 to 93 s each on 16 vCPUs (AMD EPYC).", "RPBE single point on a slab, with a search for lower electronic states, 2 runs (108 to 114 atoms): 34 to 52 s each on 16 vCPUs (AMD EPYC).", "rev-vdW-DF2 force constants of an adsorbate by finite differences in the DFT code (114 atoms): 605 s on 16 vCPUs (AMD EPYC)."]}